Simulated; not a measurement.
{"formula": "LiY3Si2O8F2", "space_group": "C2/c", "property": "infrared spectrum", "method": {"name": "r²SCAN, from the harmonic vibrations at Γ and the Born charges", "program": "dft", "known_error": "In our tests of r²SCAN on 200 measured infrared and Raman lines of 41 crystals, half of the frequencies were within 1.6% and nine in ten within 7%, soft ones worst, but no intensity was compared with a measurement."}, "notes": ["By symmetry, the optical modes are 22Ag + 23Bg, seen in Raman spectra alone; and 24Au + 24Bu, seen in infrared spectra alone.", "Only a few kinds of bond are examined in naming a mode's motion, so it may also stretch others.", "The lines are at their harmonic, transverse frequencies. Stability away from Γ wasn't calculated. Intensities are areas, averaged over directions and for a mole of the formula as it's written. A relative one has the largest as 100, and is null where symmetry forbids the line. Brackets give the direction of the field that is absorbed. Only the main shares of the kinetic energy are given.", "The remaining notes are on the crystal's structure and ground state.", "The gap in r²SCAN is typically 20 to 30% too narrow, by our tests."], "caution": "Some of these results are doubtful; see the notes after them.", "structure": {"cell": {"a": 17.666, "b": 4.882, "c": 11.624, "beta": 131.18}, "sites": [["Li", "4c", 0.25, 0.25, 0], ["Y", "4e", 0, 0.7147, 0.25], ["Y", "8f", 0.1237, 0.2978, 0.5917], ["Si", "8f", 0.1405, 0.2736, 0.2948], ["O", "8f", 0.036, 0.4142, 0.1401], ["O", "8f", 0.1324, 0.0579, 0.7876], ["O", "8f", 0.1495, 0.4219, 0.4298], ["O", "8f", 0.2243, 0.3954, 0.2908], ["F", "8f", 0.0748, 0.1086, 0.9792]], "relaxed_in": "r²SCAN", "starting_structure": "a measured one from the Crystallography Open Database"}, "values": {"infrared_active_lines": 48, "strongest_line_cm-1": 913, "its_intensity_km_per_mol": 1365, "total_intensity_km_per_mol": 10769, "highest_polar_longitudinal_frequency_cm-1": 1026, "lines": [{"frequency_cm-1": 103, "symmetry": "Bu (⊥ b)", "relative_intensity": 15, "raman_active": false, "kinetic_energy": "Li 64%"}, {"frequency_cm-1": 104, "symmetry": "Ag", "relative_intensity": null, "raman_active": true, "kinetic_energy": "Y 31%, F 31%, O 27%"}, {"frequency_cm-1": 109, "symmetry": "Au (∥ b)", "relative_intensity": 4, "raman_active": false, "kinetic_energy": "Li 59%, F 15%"}, {"frequency_cm-1": 115, "symmetry": "Bg", "relative_intensity": null, "raman_active": true, "kinetic_energy": "Y 55%, F 28%"}, {"frequency_cm-1": 119, "symmetry": "Ag", "relative_intensity": null, "raman_active": true, "kinetic_energy": "Y 84%"}, {"frequency_cm-1": 123, "symmetry": "Bg", "relative_intensity": null, "raman_active": true, "kinetic_energy": "Y 80%"}, {"frequency_cm-1": 132, "symmetry": "Bu (⊥ b)", "relative_intensity": 10, "raman_active": false, "kinetic_energy": "Y 44%, F 41%"}, {"frequency_cm-1": 132, "symmetry": "Au (∥ b)", "relative_intensity": 1, "raman_active": false, "kinetic_energy": "F 42%, O 36%"}, {"frequency_cm-1": 140, "symmetry": "Bu (⊥ b)", "relative_intensity": 3, "raman_active": false, "kinetic_energy": "Y 46%, F 30%"}, {"frequency_cm-1": 149, "symmetry": "Au (∥ b)", "relative_intensity": 4, "raman_active": false, "kinetic_energy": "Y 67%, O 17%"}, {"frequency_cm-1": 150, "symmetry": "Bg", "relative_intensity": null, "raman_active": true, "kinetic_energy": "Y 74%"}, {"frequency_cm-1": 155, "symmetry": "Ag", "relative_intensity": null, "raman_active": true, "kinetic_energy": "Y 60%, O 18%"}, {"frequency_cm-1": 159, "symmetry": "Bg", "relative_intensity": null, "raman_active": true, "kinetic_energy": "Y 38%, F 28%, O 24%"}, {"frequency_cm-1": 163, "symmetry": "Bu (⊥ b)", "relative_intensity": 3, "raman_active": false, "kinetic_energy": "Y 67%"}, {"frequency_cm-1": 171, "symmetry": "Au (∥ b)", "relative_intensity": 0, "raman_active": false, "kinetic_energy": "Y 44%, O 25%, F 18%"}, {"frequency_cm-1": 181, "symmetry": "Au (∥ b)", "relative_intensity": 1, "raman_active": false, "kinetic_energy": "Y 52%, O 23%, F 17%"}, {"frequency_cm-1": 182, "symmetry": "Bg", "relative_intensity": null, "raman_active": true, "kinetic_energy": "Y 51%, F 41%"}, {"frequency_cm-1": 185, "symmetry": "Ag", "relative_intensity": null, "raman_active": true, "kinetic_energy": "Y 77%"}, {"frequency_cm-1": 193, "symmetry": "Bu (⊥ b)", "relative_intensity": 11, "raman_active": false, "kinetic_energy": "Y 32%, O 26%, F 22%"}, {"frequency_cm-1": 195, "symmetry": "Ag", "relative_intensity": null, "raman_active": true, "kinetic_energy": "O 42%, Y 32%, F 24%"}, {"frequency_cm-1": 205, "symmetry": "Bu (⊥ b)", "relative_intensity": 2, "raman_active": false, "kinetic_energy": "O 35%, F 25%, Si 19%"}, {"frequency_cm-1": 208, "symmetry": "Ag", "relative_intensity": null, "raman_active": true, "kinetic_energy": "Y 41%, F 29%, O 26%"}, {"frequency_cm-1": 211, "symmetry": "Au (∥ b)", "relative_intensity": 14, "raman_active": false, "kinetic_energy": "Y 49%, O 24%, Li 16%"}, {"frequency_cm-1": 218, "symmetry": "Bg", "relative_intensity": null, "raman_active": true, "kinetic_energy": "O 46%, Y 30%, Si 16%"}, {"frequency_cm-1": 224, "symmetry": "Ag", "relative_intensity": null, "raman_active": true, "kinetic_energy": "F 56%, O 31%"}, {"frequency_cm-1": 226, "symmetry": "Bg", "relative_intensity": null, "raman_active": true, "kinetic_energy": "O 46%, Y 22%, F 21%", "motion": "stretches Y–O"}, {"frequency_cm-1": 234, "symmetry": "Au (∥ b)", "relative_intensity": 2, "raman_active": false, "kinetic_energy": "F 53%, O 33%"}, {"frequency_cm-1": 243, "symmetry": "Au (∥ b)", "relative_intensity": 11, "raman_active": false, "kinetic_energy": "Y 50%, O 25%, F 18%"}, {"frequency_cm-1": 244, "symmetry": "Bg", "relative_intensity": null, "raman_active": true, "kinetic_energy": "O 41%, F 26%, Y 24%"}, {"frequency_cm-1": 247, "symmetry": "Ag", "relative_intensity": null, "raman_active": true, "kinetic_energy": "O 60%, Si 31%", "motion": "shifts SiO₄ groups"}, {"frequency_cm-1": 248, "symmetry": "Bu (⊥ b)", "relative_intensity": 52, "raman_active": false, "kinetic_energy": "O 36%, Y 32%, F 19%", "motion": "stretches Y–O"}, {"frequency_cm-1": 261, "symmetry": "Bu (⊥ b)", "relative_intensity": 31, "raman_active": false, "kinetic_energy": "Y 41%, O 39%"}, {"frequency_cm-1": 268, "symmetry": "Bg", "relative_intensity": null, "raman_active": true, "kinetic_energy": "O 72%", "motion": "turns SiO₄ groups"}, {"frequency_cm-1": 269, "symmetry": "Au (∥ b)", "relative_intensity": 0, "raman_active": false, "kinetic_energy": "O 40%, Li 28%, Y 16%"}, {"frequency_cm-1": 271, "symmetry": "Bu (⊥ b)", "relative_intensity": 50, "raman_active": false, "kinetic_energy": "O 54%, Y 33%", "motion": "stretches Y–O"}, {"frequency_cm-1": 273, "symmetry": "Ag", "relative_intensity": null, "raman_active": true, "kinetic_energy": "O 66%, Y 16%"}, {"frequency_cm-1": 289, "symmetry": "Ag", "relative_intensity": null, "raman_active": true, "kinetic_energy": "O 47%, Y 25%"}, {"frequency_cm-1": 292, "symmetry": "Bg", "relative_intensity": null, "raman_active": true, "kinetic_energy": "O 52%, Y 35%", "motion": "stretches Y–O"}, {"frequency_cm-1": 298, "symmetry": "Bu (⊥ b)", "relative_intensity": 0, "raman_active": false, "kinetic_energy": "Li 44%, O 36%"}, {"frequency_cm-1": 300, "symmetry": "Bg", "relative_intensity": null, "raman_active": true, "kinetic_energy": "Y 33%, O 33%, F 18%"}, {"frequency_cm-1": 303, "symmetry": "Au (∥ b)", "relative_intensity": 15, "raman_active": false, "kinetic_energy": "O 53%, Si 22%, Li 18%"}, {"frequency_cm-1": 309, "symmetry": "Au (∥ b)", "relative_intensity": 38, "raman_active": false, "kinetic_energy": "O 41%, Li 39%"}, {"frequency_cm-1": 321, "symmetry": "Au (∥ b)", "relative_intensity": 0, "raman_active": false, "kinetic_energy": "O 56%, Li 32%"}, {"frequency_cm-1": 322, "symmetry": "Bu (⊥ b)", "relative_intensity": 5, "raman_active": false, "kinetic_energy": "O 53%, Y 24%"}, {"frequency_cm-1": 323, "symmetry": "Bu (⊥ b)", "relative_intensity": 5, "raman_active": false, "kinetic_energy": "O 50%, Li 33%"}, {"frequency_cm-1": 323, "symmetry": "Ag", "relative_intensity": null, "raman_active": true, "kinetic_energy": "O 78%", "motion": "stretches Y–O"}, {"frequency_cm-1": 331, "symmetry": "Bg", "relative_intensity": null, "raman_active": true, "kinetic_energy": "O 70%, Y 19%", "motion": "stretches Y–O"}, {"frequency_cm-1": 332, "symmetry": "Au (∥ b)", "relative_intensity": 2, "raman_active": false, "kinetic_energy": "O 72%", "motion": "stretches Y–O"}, {"frequency_cm-1": 346, "symmetry": "Bu (⊥ b)", "relative_intensity": 11, "raman_active": false, "kinetic_energy": "O 71%, Li 19%", "motion": "stretches Y–O"}, {"frequency_cm-1": 346, "symmetry": "Ag", "relative_intensity": null, "raman_active": true, "kinetic_energy": "O 92%", "motion": "turns SiO₄ groups"}, {"frequency_cm-1": 361, "symmetry": "Bg", "relative_intensity": null, "raman_active": true, "kinetic_energy": "O 77%", "motion": "turns SiO₄ groups"}, {"frequency_cm-1": 369, "symmetry": "Au (∥ b)", "relative_intensity": 2, "raman_active": false, "kinetic_energy": "Li 53%, O 32%"}, {"frequency_cm-1": 374, "symmetry": "Bu (⊥ b)", "relative_intensity": 8, "raman_active": false, "kinetic_energy": "Li 63%, O 24%"}, {"frequency_cm-1": 386, "symmetry": "Ag", "relative_intensity": null, "raman_active": true, "kinetic_energy": "O 91%", "motion": "bends SiO₄ groups"}, {"frequency_cm-1": 396, "symmetry": "Bg", "relative_intensity": null, "raman_active": true, "kinetic_energy": "O 66%, F 28%", "motion": "bends SiO₄ groups"}, {"frequency_cm-1": 405, "symmetry": "Bu (⊥ b)", "relative_intensity": 14, "raman_active": false, "kinetic_energy": "F 61%, O 27%", "motion": "stretches Y–F"}, {"frequency_cm-1": 406, "symmetry": "Au (∥ b)", "relative_intensity": 6, "raman_active": false, "kinetic_energy": "O 59%, F 24%", "motion": "bends SiO₄ groups"}, {"frequency_cm-1": 418, "symmetry": "Bg", "relative_intensity": null, "raman_active": true, "kinetic_energy": "F 50%, O 44%", "motion": "stretches Y–F"}, {"frequency_cm-1": 419, "symmetry": "Ag", "relative_intensity": null, "raman_active": true, "kinetic_energy": "O 56%, F 38%", "motion": "stretches Y–F and Y–O"}, {"frequency_cm-1": 421, "symmetry": "Au (∥ b)", "relative_intensity": 18, "raman_active": false, "kinetic_energy": "O 88%", "motion": "bends SiO₄ groups"}, {"frequency_cm-1": 425, "symmetry": "Bu (⊥ b)", "relative_intensity": 1, "raman_active": false, "kinetic_energy": "O 79%", "motion": "bends SiO₄ groups"}, {"frequency_cm-1": 426, "symmetry": "Ag", "relative_intensity": null, "raman_active": true, "kinetic_energy": "F 46%, O 42%", "motion": "stretches Y–F"}, {"frequency_cm-1": 441, "symmetry": "Bg", "relative_intensity": null, "raman_active": true, "kinetic_energy": "O 81%", "motion": "bends SiO₄ groups"}, {"frequency_cm-1": 451, "symmetry": "Bu (⊥ b)", "relative_intensity": 17, "raman_active": false, "kinetic_energy": "O 71%, F 16%", "motion": "bends SiO₄ groups"}, {"frequency_cm-1": 458, "symmetry": "Au (∥ b)", "relative_intensity": 7, "raman_active": false, "kinetic_energy": "F 50%, O 38%", "motion": "stretches Y–F"}, {"frequency_cm-1": 486, "symmetry": "Bu (⊥ b)", "relative_intensity": 28, "raman_active": false, "kinetic_energy": "O 74%, Si 22%", "motion": "bends SiO₄ groups"}, {"frequency_cm-1": 500, "symmetry": "Au (∥ b)", "relative_intensity": 0, "raman_active": false, "kinetic_energy": "O 77%, Si 18%", "motion": "bends SiO₄ groups"}, {"frequency_cm-1": 525, "symmetry": "Bg", "relative_intensity": null, "raman_active": true, "kinetic_energy": "O 73%, Si 24%", "motion": "bends SiO₄ groups"}, {"frequency_cm-1": 534, "symmetry": "Ag", "relative_intensity": null, "raman_active": true, "kinetic_energy": "O 79%, Si 18%", "motion": "bends SiO₄ groups"}, {"frequency_cm-1": 546, "symmetry": "Bu (⊥ b)", "relative_intensity": 13, "raman_active": false, "kinetic_energy": "O 73%, Si 22%", "motion": "bends SiO₄ groups"}, {"frequency_cm-1": 549, "symmetry": "Bg", "relative_intensity": null, "raman_active": true, "kinetic_energy": "O 75%, Si 22%", "motion": "bends SiO₄ groups"}, {"frequency_cm-1": 564, "symmetry": "Ag", "relative_intensity": null, "raman_active": true, "kinetic_energy": "O 81%, Si 17%", "motion": "bends SiO₄ groups"}, {"frequency_cm-1": 567, "symmetry": "Au (∥ b)", "relative_intensity": 14, "raman_active": false, "kinetic_energy": "O 78%, Si 19%", "motion": "bends SiO₄ groups"}, {"frequency_cm-1": 582, "symmetry": "Bu (⊥ b)", "relative_intensity": 23, "raman_active": false, "kinetic_energy": "O 74%, Si 23%", "motion": "bends SiO₄ groups"}, {"frequency_cm-1": 582, "symmetry": "Ag", "relative_intensity": null, "raman_active": true, "kinetic_energy": "O 79%, Si 16%", "motion": "bends SiO₄ groups"}, {"frequency_cm-1": 592, "symmetry": "Au (∥ b)", "relative_intensity": 7, "raman_active": false, "kinetic_energy": "O 74%", "motion": "bends SiO₄ groups"}, {"frequency_cm-1": 602, "symmetry": "Bg", "relative_intensity": null, "raman_active": true, "kinetic_energy": "O 86%", "motion": "bends SiO₄ groups"}, {"frequency_cm-1": 821, "symmetry": "Au (∥ b)", "relative_intensity": 2, "raman_active": false, "kinetic_energy": "O 63%, Si 36%", "motion": "stretches Si–O antisymmetrically"}, {"frequency_cm-1": 836, "symmetry": "Bu (⊥ b)", "relative_intensity": 79, "raman_active": false, "kinetic_energy": "O 73%, Si 27%", "motion": "stretches Si–O antisymmetrically"}, {"frequency_cm-1": 844, "symmetry": "Ag", "relative_intensity": null, "raman_active": true, "kinetic_energy": "O 82%, Si 18%", "motion": "stretches Si–O"}, {"frequency_cm-1": 849, "symmetry": "Bu (⊥ b)", "relative_intensity": 21, "raman_active": false, "kinetic_energy": "O 90%", "motion": "stretches Si–O"}, {"frequency_cm-1": 849, "symmetry": "Bg", "relative_intensity": null, "raman_active": true, "kinetic_energy": "O 96%", "motion": "stretches Si–O symmetrically"}, {"frequency_cm-1": 850, "symmetry": "Au (∥ b)", "relative_intensity": 10, "raman_active": false, "kinetic_energy": "O 97%", "motion": "stretches Si–O symmetrically"}, {"frequency_cm-1": 862, "symmetry": "Ag", "relative_intensity": null, "raman_active": true, "kinetic_energy": "O 76%, Si 24%", "motion": "stretches Si–O"}, {"frequency_cm-1": 891, "symmetry": "Bg", "relative_intensity": null, "raman_active": true, "kinetic_energy": "O 62%, Si 38%", "motion": "stretches Si–O antisymmetrically"}, {"frequency_cm-1": 913, "symmetry": "Bu (⊥ b)", "relative_intensity": 100, "raman_active": false, "kinetic_energy": "O 56%, Si 43%", "motion": "stretches Si–O antisymmetrically"}, {"frequency_cm-1": 915, "symmetry": "Ag", "relative_intensity": null, "raman_active": true, "kinetic_energy": "O 57%, Si 43%", "motion": "stretches Si–O antisymmetrically"}, {"frequency_cm-1": 921, "symmetry": "Bg", "relative_intensity": null, "raman_active": true, "kinetic_energy": "O 58%, Si 42%", "motion": "stretches Si–O antisymmetrically"}, {"frequency_cm-1": 948, "symmetry": "Au (∥ b)", "relative_intensity": 99, "raman_active": false, "kinetic_energy": "O 57%, Si 43%", "motion": "stretches Si–O antisymmetrically"}, {"frequency_cm-1": 949, "symmetry": "Bu (⊥ b)", "relative_intensity": 29, "raman_active": false, "kinetic_energy": "O 56%, Si 43%", "motion": "stretches Si–O antisymmetrically"}, {"frequency_cm-1": 951, "symmetry": "Bg", "relative_intensity": null, "raman_active": true, "kinetic_energy": "O 58%, Si 42%", "motion": "stretches Si–O antisymmetrically"}, {"frequency_cm-1": 954, "symmetry": "Ag", "relative_intensity": null, "raman_active": true, "kinetic_energy": "O 57%, Si 43%", "motion": "stretches Si–O antisymmetrically"}, {"frequency_cm-1": 989, "symmetry": "Au (∥ b)", "relative_intensity": 0, "raman_active": false, "kinetic_energy": "O 55%, Si 44%", "motion": "stretches Si–O antisymmetrically"}]}, "ground_state": {"method": "r²SCAN", "program": "dft", "energy_above_hull_meV_per_atom": 0, "magnetic_order": "none"}, "notes_on_the_results": {"notes": ["The second strongest line, at 948 cm⁻¹, is 99% as strong as the strongest, so a small error could make them change places.", "The Born charges, as means over directions and each element's atoms, are 1.13 for Li, 3.77 for Y, 3.10 for Si, −1.99 for O and −1.36 for F. A line's dipole needn't follow from the mean Born charges, since their principal values run from −2.69 to −1.20 for O and from −2.08 to −0.88 for F."]}, "run_times": {"this_property": ["r²SCAN DFPT Γ-point phonons, permittivity and Born charges with their ground state (32 atoms, 24 k-points, further k-points of its own for the field's response): 61 s on 16 vCPUs (AMD EPYC)."]}}